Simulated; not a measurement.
{"formula": "Ca2Ru2O7", "space_group": "Ima2", "property": "band gap and magnetic moments under pressure", "method": {"name": "r²SCAN, from cells of slightly less and more volume with the shape and atoms relaxed, at 0 K", "program": "dft", "known_error": "In our tests of r²SCAN on nine mostly stiff crystals without moments, the gap's dE/d ln V was on average 1.0 eV from the measured one and its dE/dP 7 meV per GPa, though a soft crystal's error per GPa can be many times that, and those tests say nothing of a magnet's slopes."}, "notes": ["The remaining notes are on the crystal's structure and ground state.", "r²SCAN can choose the wrong magnetic order, or give one to a crystal that really has none."], "caution": "Some of these results are doubtful; see the notes after them.", "structure": {"cell": {"a": 10.087, "b": 7.385, "c": 7.158}, "sites": [["Ca", "4a", 0, 0, 0], ["Ca", "4b", 0.25, 0.2316, 0.2523], ["Ru", "4a", 0, 0, 0.5037], ["Ru", "4b", 0.25, 0.7497, 0.7536], ["O", "4b", 0.25, 0.6631, 0.5013], ["O", "8c", 0.0949, 0.229, 0.5], ["O", "8c", 0.1173, 0.57, 0.2031], ["O", "8c", 0.1186, 0.5609, 0.7931]], "relaxed_in": "r²SCAN", "starting_structure": "a guess, made by putting other elements into another crystal's structure, and relaxing or resizing it with learned potentials"}, "values": {"gap_slope_with_pressure_meV_per_GPa": -1.4, "gap_slope_with_log_volume_eV": 0.21, "least_direct_gap_slope_with_log_volume_eV": 0.19, "log_moment_slope_with_log_volume": 0.05, "hydrostatic_bulk_modulus_GPa": 156}, "ground_state": {"method": "r²SCAN", "program": "dft", "energy_above_hull_meV_per_atom": 0, "band_gap_eV": 0.5, "magnetic_order": "antiferromagnetic"}, "notes_on_the_results": {"notes": ["With 2% less and more volume (steps of 0.02 in ln V), and the shape and atoms relaxed, in the same magnetic order, the pressure changes by +3.28 and −2.97 GPa, which is a bulk modulus of 156 GPa. Each 1% of volume changes a by 0.31%, b by 0.45% and c by 0.24%.", "The r²SCAN gap changes by −6 meV when squeezed and by +3 meV when stretched, so dE/d ln V is 0.21 eV and dE/dP is −1.4 meV per GPa. The two sides differ, so that slope is rough.", "The least direct gap changes by −5 meV when squeezed and by +2 meV when stretched, so its dE/d ln V is 0.19 eV and its dE/dP is −1.2 meV per GPa. The two sides differ, so that slope is rough.", "The integral of the spin density's size, which is 0.45 μB per atom, changes by −0.12% when squeezed and by +0.09% when stretched, so d ln m/d ln V is 0.05.", "A slope of under 1 eV in the volume is within the method's error, so even its sign is unsure.", "The remaining notes are on the crystal's structure and ground state.", "The crystal's relaxation began in space group Imma with 22 atoms in the primitive cell, and didn't keep that symmetry.", "Without a U, the gap in r²SCAN of a compound with moments on an open d shell can be several times too narrow.", "The ground state leaves out spin–orbit coupling, which is strong on Ru, and can change or remove the moments, and with them the order and any gap."]}, "run_times": {"this_property": ["r²SCAN relaxation in a fixed cell, 6 runs (44 atoms, 72 k-points, spin-polarised): from 75 s (2 steps) to 2.4 min (7 steps) on 16 vCPUs (AMD EPYC), summing to 12 min.", "r²SCAN single point with band energies, 3 runs (44 atoms, 72 k-points, bands at 35 k-points, spin-polarised): 81 s to 1.7 min each on 16 vCPUs (AMD EPYC), summing to 4.7 min.", "Together these used 4.3 vCPU-hours."]}}